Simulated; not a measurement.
{"material": "amorphous Zr₀.₇Al₀.₃O₁.₃₅N₀.₃₄ on GaN", "family": "amorphous insulators on GaN and silicon carbide", "design": {"channel": "GaN", "host": "Zr", "guest": "Al", "share": 0.3, "nitrogen": 0.2}, "what": "one periodic stack of amorphous Zr₀.₇Al₀.₃O₁.₃₅N₀.₃₄ and GaN(0001), with two interfaces", "formula": "Al13Ga120Zr30H18N137O63", "method": "Quenched from the melt with the learned potential PET-MAD, and partly relaxed in r²SCAN with the channel's inner planes held. The barriers use this stack's line-up, HSE06 edges for the channel, and dielectric-dependent PBE0 edges for the vibrating glass. The channel is two mirrored halves, whose backs are capped with hydrogen and face each other across a gap.", "check_against_measurements": {"summary": "Barriers for holes were compared with 18 photoemission values from three groups, mostly of simple oxides on GaN. A change of insulator within one group's values was 0.63 eV off, against 1.03 eV for predicting no change, but among the metal oxides alone it was hardly better than predicting no change. Barriers for electrons failed the same check (1.6 eV off, no better than no change), and oxynitrides, the interface's own dipole and the other properties are unchecked.", "properties": {"barrier for holes": {"bar": "missed, with an error in a change of 0.63 eV, where 0.5 was allowed and predicting no change gives 1.03", "least_change_taken_as_resolved": "0.65 eV"}}, "failed": {"barrier for electrons": "an error in a change of 1.63 eV, against a bar of 0.50 and 1.60 for predicting no change"}}, "known_limit": "Against 12 measured cases on GaN and SiC, ten of this method's conduction edges were within about 0.8 eV, as often high as low. MgO's was about 3 eV too low, and that of an oxide of Al and Ti 1.5 eV too high. So a change in the barrier for electrons between insulators was no better than predicting none.", "caveats": ["By our own rule, a cell is partly crystallised if its cations' strongest Bragg peak is over half a perfect crystal's. Glassy ones have 0.15 to 0.4 of it, and some lie between.", "The hybrid's gaps of these glasses can miss those of real films by about 2 eV either way. Silica's is 9.9 eV against a measured 8.9 (Afanas'ev and Stesmans, 2000), and MgO's barriers on GaN are 2.3 eV for holes and 0.1 for electrons, against a measured 1.2 and 2.8 (Supardan and colleagues, 2019)."], "against_photoemission": "This very pair wasn't compared. In the check's ZrO₂ on GaN, the insulator's conduction edge over the channel's valence edge is 0.32 eV below one group's measured value, and the barrier for holes is 0.75 eV above one group's measured value. Nitrogen moves the valence edge, and this design may miss by another amount.", "quench_ps": 13.8, "partly_crystallised": false, "strongest_bragg_peak_of_the_cations": 0.229, "barriers_ev": {"electrons": 1.219, "holes": 0.11}, "r2scan_gap_at_one_k_point_ev": 1.89, "largest_force_left_ev_angstrom": 0.098, "structure_from_learned_potential": {"lattice_angstrom": [[9.567, 5.524, 0.0], [-9.567, 5.524, 0.0], [0.0, 0.0, 44.836]], "sites_fractional": [["Ga", 0.0019, 0.4991, 0.623], ["Ga", 0.167, 0.8296, 0.6242], ["Ga", 0.0034, 0.0005, 0.6282], ["Ga", 0.1722, 0.335, 0.6222], ["Ga", 0.3389, 0.6679, 0.6283], ["Ga", 0.3353, 0.169, 0.627], ["Ga", 0.5044, 0.501, 0.6273], ["Ga", 0.6744, 0.8326, 0.6253], ["Ga", 0.5043, 0.9979, 0.6253], ["Ga", 0.6683, 0.3331, 0.6258], ["Ga", 0.8368, 0.6664, 0.6275], ["Ga", 0.8383, 0.1673, 0.6244], ["N", 0.1735, 0.6667, 0.6114], ["N", 0.3365, 0.0008, 0.613], ["N", 0.1684, 0.1643, 0.6114], ["N", 0.3406, 0.5049, 0.6117], ["N", 0.5048, 0.8319, 0.612], ["N", 0.501, 0.3322, 0.612], ["N", 0.671, 0.6648, 0.612], ["N", 0.8387, 0.9996, 0.6115], ["N", 0.6675, 0.1666, 0.6112], ["N", 0.8338, 0.5002, 0.6117], ["N", 0.0006, 0.832, 0.6118], ["N", 0.0049, 0.3347, 0.6095], ["Ga", 0.1686, 0.6669, 0.5677], ["Ga", 0.3342, 0.0008, 0.5683], ["Ga", 0.1665, 0.1652, 0.5679], ["Ga", 0.3353, 0.5019, 0.568], ["Ga", 0.5004, 0.8326, 0.5682], ["Ga", 0.4998, 0.3331, 0.5683], ["Ga", 0.6673, 0.666, 0.5683], ["Ga", 0.8344, 0.9998, 0.568], ["Ga", 0.6667, 0.1669, 0.5678], ["Ga", 0.8328, 0.5004, 0.5679], ["Ga", 0.9992, 0.8331, 0.5682], ["Ga", 0.0003, 0.3333, 0.5668], ["N", 0.0, 0.5, 0.5536], ["N", 0.1667, 0.8333, 0.5536], ["N", 0.0, 0.0, 0.5536], ["N", 0.1667, 0.3333, 0.5536], ["N", 0.3333, 0.6667, 0.5536], ["N", 0.3333, 0.1667, 0.5536], ["N", 0.5, 0.5, 0.5536], ["N", 0.6667, 0.8333, 0.5536], ["N", 0.5, 0.0, 0.5536], ["N", 0.6667, 0.3333, 0.5536], ["N", 0.8333, 0.6667, 0.5536], ["N", 0.8333, 0.1667, 0.5536], ["Ga", 0.0, 0.5, 0.5099], ["Ga", 0.1667, 0.8333, 0.5099], ["Ga", 0.0, 0.0, 0.5099], ["Ga", 0.1667, 0.3333, 0.5099], ["Ga", 0.3333, 0.6667, 0.5099], ["Ga", 0.3333, 0.1667, 0.5099], ["Ga", 0.5, 0.5, 0.5099], ["Ga", 0.6667, 0.8333, 0.5099], ["Ga", 0.5, 0.0, 0.5099], ["Ga", 0.6667, 0.3333, 0.5099], ["Ga", 0.8333, 0.6667, 0.5099], ["Ga", 0.8333, 0.1667, 0.5099], ["N", 0.1667, 0.6667, 0.4957], ["N", 0.3333, 1.0, 0.4957], ["N", 0.1667, 0.1667, 0.4957], ["N", 0.3333, 0.5, 0.4957], ["N", 0.5, 0.8333, 0.4957], ["N", 0.5, 0.3333, 0.4957], ["N", 0.6667, 0.6667, 0.4957], ["N", 0.8333, 1.0, 0.4957], ["N", 0.6667, 0.1667, 0.4957], ["N", 0.8333, 0.5, 0.4957], ["N", 0.0, 0.8333, 0.4957], ["N", 1.0, 0.3333, 0.4957], ["Ga", 0.1667, 0.6667, 0.452], ["Ga", 0.3333, 1.0, 0.452], ["Ga", 0.1667, 0.1667, 0.452], ["Ga", 0.3333, 0.5, 0.452], ["Ga", 0.5, 0.8333, 0.452], ["Ga", 0.5, 0.3333, 0.452], ["Ga", 0.6667, 0.6667, 0.452], ["Ga", 0.8333, 1.0, 0.452], ["Ga", 0.6667, 0.1667, 0.452], ["Ga", 0.8333, 0.5, 0.452], ["Ga", 0.0, 0.8333, 0.452], ["Ga", 1.0, 0.3333, 0.452], ["N", 0.0, 0.5, 0.4377], ["N", 0.1667, 0.8333, 0.4377], ["N", 0.0, 0.0, 0.4377], ["N", 0.1667, 0.3333, 0.4377], ["N", 0.3333, 0.6667, 0.4377], ["N", 0.3333, 0.1667, 0.4377], ["N", 0.5, 0.5, 0.4377], ["N", 0.6667, 0.8333, 0.4377], ["N", 0.5, 0.0, 0.4377], ["N", 0.6667, 0.3333, 0.4377], ["N", 0.8333, 0.6667, 0.4377], ["N", 0.8333, 0.1667, 0.4377], ["Ga", 0.0, 0.5, 0.3941], ["Ga", 0.1667, 0.8333, 0.3941], ["Ga", 0.0, 0.0, 0.3941], ["Ga", 0.1667, 0.3333, 0.3941], ["Ga", 0.3333, 0.6667, 0.3941], ["Ga", 0.3333, 0.1667, 0.3941], ["Ga", 0.5, 0.5, 0.3941], ["Ga", 0.6667, 0.8333, 0.3941], ["Ga", 0.5, 0.0, 0.3941], ["Ga", 0.6667, 0.3333, 0.3941], ["Ga", 0.8333, 0.6667, 0.3941], ["Ga", 0.8333, 0.1667, 0.3941], ["N", 0.1667, 0.6667, 0.3798], ["N", 0.3333, 1.0, 0.3798], ["N", 0.1667, 0.1667, 0.3798], ["N", 0.3333, 0.5, 0.3798], ["N", 0.5, 0.8333, 0.3798], ["N", 0.5, 0.3333, 0.3798], ["N", 0.6667, 0.6667, 0.3798], ["N", 0.8333, 1.0, 0.3798], ["N", 0.6667, 0.1667, 0.3798], ["N", 0.8333, 0.5, 0.3798], ["N", 0.0, 0.8333, 0.3798], ["N", 1.0, 0.3333, 0.3798], ["H", 0.3333, 1.0, 0.3571], ["H", 0.1667, 0.1667, 0.3571], ["H", 0.3333, 0.5, 0.3571], ["H", 0.5, 0.8333, 0.3571], ["H", 0.6667, 0.6667, 0.3571], ["H", 0.6667, 0.1667, 0.3571], ["H", 0.8333, 0.5, 0.3571], ["H", 0.0, 0.8333, 0.3571], ["H", 1.0, 0.3333, 0.3571], ["Ga", 0.0044, 0.5009, 0.0011], ["Ga", 0.1638, 0.8334, 0.9999], ["Ga", 0.0018, 0.9991, 0.0026], ["Ga", 0.1612, 0.329, 0.002], ["Ga", 0.3328, 0.6696, 0.999], ["Ga", 0.3294, 0.1689, 0.9997], ["Ga", 0.4976, 0.5012, 0.0007], ["Ga", 0.672, 0.8409, 0.0008], ["Ga", 0.497, 0.0026, 0.0003], ["Ga", 0.6672, 0.3387, 0.9992], ["Ga", 0.8343, 0.6636, 0.9998], ["Ga", 0.8337, 0.17, 0.0015], ["N", 0.1691, 0.6699, 0.0148], ["N", 0.3305, 0.0022, 0.014], ["N", 0.1677, 0.167, 0.0162], ["N", 0.3303, 0.5006, 0.0138], ["N", 0.502, 0.8371, 0.0136], ["N", 0.4987, 0.3349, 0.0134], ["N", 0.6675, 0.669, 0.0131], ["N", 0.8341, 0.004, 0.0152], ["N", 0.6644, 0.1698, 0.0139], ["N", 0.8349, 0.499, 0.0142], ["N", 0.9971, 0.8281, 0.0157], ["N", 0.9979, 0.3337, 0.0159], ["Ga", 0.1673, 0.6674, 0.058], ["Ga", 0.3326, 0.0002, 0.0577], ["Ga", 0.1673, 0.1667, 0.0588], ["Ga", 0.3328, 0.5003, 0.0577], ["Ga", 0.5001, 0.8338, 0.0577], ["Ga", 0.4997, 0.333, 0.0576], ["Ga", 0.6675, 0.6672, 0.0577], ["Ga", 0.8335, 0.0006, 0.0585], ["Ga", 0.6663, 0.1673, 0.0577], ["Ga", 0.8337, 0.4999, 0.0579], ["Ga", 0.9999, 0.8321, 0.0584], ["Ga", 0.9997, 0.3334, 0.0588], ["N", 0.0, 0.5, 0.0722], ["N", 0.1667, 0.8333, 0.0722], ["N", 0.0, 0.0, 0.0722], ["N", 0.1667, 0.3333, 0.0722], ["N", 0.3333, 0.6667, 0.0722], ["N", 0.3333, 0.1667, 0.0722], ["N", 0.5, 0.5, 0.0722], ["N", 0.6667, 0.8333, 0.0722], ["N", 0.5, 0.0, 0.0722], ["N", 0.6667, 0.3333, 0.0722], ["N", 0.8333, 0.6667, 0.0722], ["N", 0.8333, 0.1667, 0.0722], ["Ga", 0.0, 0.5, 0.1159], ["Ga", 0.1667, 0.8333, 0.1159], ["Ga", 0.0, 0.0, 0.1159], ["Ga", 0.1667, 0.3333, 0.1159], ["Ga", 0.3333, 0.6667, 0.1159], ["Ga", 0.3333, 0.1667, 0.1159], ["Ga", 0.5, 0.5, 0.1159], ["Ga", 0.6667, 0.8333, 0.1159], ["Ga", 0.5, 0.0, 0.1159], ["Ga", 0.6667, 0.3333, 0.1159], ["Ga", 0.8333, 0.6667, 0.1159], ["Ga", 0.8333, 0.1667, 0.1159], ["N", 0.1667, 0.6667, 0.1301], ["N", 0.3333, 1.0, 0.1301], ["N", 0.1667, 0.1667, 0.1301], ["N", 0.3333, 0.5, 0.1301], ["N", 0.5, 0.8333, 0.1301], ["N", 0.5, 0.3333, 0.1301], ["N", 0.6667, 0.6667, 0.1301], ["N", 0.8333, 1.0, 0.1301], ["N", 0.6667, 0.1667, 0.1301], ["N", 0.8333, 0.5, 0.1301], ["N", 0.0, 0.8333, 0.1301], ["N", 1.0, 0.3333, 0.1301], ["Ga", 0.1667, 0.6667, 0.1738], ["Ga", 0.3333, 1.0, 0.1738], ["Ga", 0.1667, 0.1667, 0.1738], ["Ga", 0.3333, 0.5, 0.1738], ["Ga", 0.5, 0.8333, 0.1738], ["Ga", 0.5, 0.3333, 0.1738], ["Ga", 0.6667, 0.6667, 0.1738], ["Ga", 0.8333, 1.0, 0.1738], ["Ga", 0.6667, 0.1667, 0.1738], ["Ga", 0.8333, 0.5, 0.1738], ["Ga", 0.0, 0.8333, 0.1738], ["Ga", 1.0, 0.3333, 0.1738], ["N", 0.0, 0.5, 0.1881], ["N", 0.1667, 0.8333, 0.1881], ["N", 0.0, 0.0, 0.1881], ["N", 0.1667, 0.3333, 0.1881], ["N", 0.3333, 0.6667, 0.1881], ["N", 0.3333, 0.1667, 0.1881], ["N", 0.5, 0.5, 0.1881], ["N", 0.6667, 0.8333, 0.1881], ["N", 0.5, 0.0, 0.1881], ["N", 0.6667, 0.3333, 0.1881], ["N", 0.8333, 0.6667, 0.1881], ["N", 0.8333, 0.1667, 0.1881], ["Ga", 0.0, 0.5, 0.2317], ["Ga", 0.1667, 0.8333, 0.2317], ["Ga", 0.0, 0.0, 0.2317], ["Ga", 0.1667, 0.3333, 0.2317], ["Ga", 0.3333, 0.6667, 0.2317], ["Ga", 0.3333, 0.1667, 0.2317], ["Ga", 0.5, 0.5, 0.2317], ["Ga", 0.6667, 0.8333, 0.2317], ["Ga", 0.5, 0.0, 0.2317], ["Ga", 0.6667, 0.3333, 0.2317], ["Ga", 0.8333, 0.6667, 0.2317], ["Ga", 0.8333, 0.1667, 0.2317], ["N", 0.1667, 0.6667, 0.246], ["N", 0.3333, 1.0, 0.246], ["N", 0.1667, 0.1667, 0.246], ["N", 0.3333, 0.5, 0.246], ["N", 0.5, 0.8333, 0.246], ["N", 0.5, 0.3333, 0.246], ["N", 0.6667, 0.6667, 0.246], ["N", 0.8333, 1.0, 0.246], ["N", 0.6667, 0.1667, 0.246], ["N", 0.8333, 0.5, 0.246], ["N", 0.0, 0.8333, 0.246], ["N", 1.0, 0.3333, 0.246], ["H", 0.3333, 1.0, 0.2687], ["H", 0.1667, 0.1667, 0.2687], ["H", 0.3333, 0.5, 0.2687], ["H", 0.5, 0.8333, 0.2687], ["H", 0.6667, 0.6667, 0.2687], ["H", 0.6667, 0.1667, 0.2687], ["H", 0.8333, 0.5, 0.2687], ["H", 0.0, 0.8333, 0.2687], ["H", 1.0, 0.3333, 0.2687], ["O", 0.4647, 0.5781, 0.9009], ["Zr", 0.2414, 0.4014, 0.8741], ["N", 0.6586, 0.473, 0.9013], ["Zr", 0.5751, 0.9491, 0.7504], ["N", 0.3468, 0.812, 0.8369], ["O", 0.1187, 0.5243, 0.7133], ["N", 0.4521, 0.2294, 0.7909], ["O", 0.372, 0.6986, 0.67], ["O", 0.4987, 0.5154, 0.9585], ["O", 0.2235, 0.7689, 0.7197], ["Zr", 0.8446, 0.8404, 0.6966], ["O", 0.6147, 0.8172, 0.7779], ["N", 0.3929, 0.526, 0.8415], ["N", 0.1737, 0.2515, 0.7858], ["O", 0.8709, 0.8371, 0.9152], ["O", 0.1565, 0.8182, 0.6658], ["Zr", 0.7432, 0.8725, 0.8158], ["O", 0.8345, 0.6588, 0.6706], ["O", 0.1863, 0.3466, 0.6638], ["O", 0.3153, 0.1673, 0.6697], ["Zr", 0.4603, 0.3687, 0.9228], ["Al", 0.3104, 0.6318, 0.8286], ["Zr", 0.0079, 0.3192, 0.9307], ["O", 0.4912, 0.0332, 0.9589], ["Zr", 0.1714, 0.6673, 0.934], ["O", 0.4198, 0.347, 0.8766], ["Zr", 0.5085, 0.6846, 0.9385], ["Al", 0.2828, 0.8936, 0.8637], ["Zr", 0.3136, 0.005, 0.9319], ["Al", 0.8009, 0.5077, 0.9299], ["Zr", 0.1728, 0.9794, 0.6896], ["N", 0.7795, 0.7158, 0.7983], ["Zr", 0.0805, 0.0686, 0.76], ["O", 0.9782, 0.6248, 0.9095], ["Al", 0.0443, 0.1713, 0.8197], ["O", 0.6298, 0.7792, 0.8522], ["Al", 0.4489, 0.1985, 0.7483], ["O", 0.7633, 0.3073, 0.8638], ["O", 0.1049, 0.9231, 0.7858], ["O", 0.4739, 0.3385, 0.7218], ["O", 0.2394, 0.3068, 0.9149], ["O", 0.8542, 0.7604, 0.8546], ["Zr", 0.6599, 0.4866, 0.6961], ["Zr", 0.9685, 0.7551, 0.816], ["O", 0.1232, 0.8882, 0.8533], ["O", 0.913, 0.0369, 0.8535], ["O", 0.7012, 0.9983, 0.7106], ["O", 0.2854, 0.8513, 0.9023], ["Al", 0.5466, 0.8487, 0.6838], ["N", 0.5084, 0.4842, 0.6692], ["O", 0.1528, 0.0178, 0.9119], ["O", 0.9475, 0.5764, 0.8384], ["N", 0.078, 0.231, 0.7268], ["O", 0.6704, 0.3604, 0.9574], ["Zr", 0.6344, 0.6317, 0.7648], ["Al", 0.9878, 0.8227, 0.9438], ["O", 0.6638, 0.3297, 0.6683], ["Zr", 0.0283, 0.6455, 0.6966], ["O", 0.1422, 0.5161, 0.8485], ["O", 0.4919, 0.1896, 0.9125], ["O", 0.8593, 0.267, 0.7174], ["Al", 0.6352, 0.3723, 0.7981], ["Zr", 0.3402, 0.3569, 0.6925], ["Zr", 0.7993, 0.1352, 0.8653], ["O", 0.8544, 0.6533, 0.9581], ["O", 0.2284, 0.5557, 0.7934], ["Zr", 0.3614, 0.3464, 0.8097], ["O", 0.6852, 0.8563, 0.9569], ["Zr", 0.0209, 0.488, 0.8056], ["N", 0.9994, 0.9806, 0.9621], ["Al", 0.1347, 0.146, 0.9389], ["Al", 0.7966, 0.1863, 0.7999], ["O", 0.0175, 0.8208, 0.7168], ["Zr", 0.6652, 0.1788, 0.935], ["Zr", 0.5689, 0.2889, 0.8688], ["O", 0.4718, 0.79, 0.7205], ["O", 0.4372, 0.4934, 0.7781], ["Zr", 0.2052, 0.8472, 0.7593], ["N", 0.0079, 0.9794, 0.6704], ["N", 0.851, 0.1946, 0.665], ["O", 0.116, 0.2781, 0.9629], ["O", 0.8945, 0.9626, 0.7355], ["N", 0.3487, 0.6874, 0.9565], ["O", 0.3306, 0.506, 0.7204], ["N", 0.6755, 0.0448, 0.8248], ["Zr", 0.7928, 0.355, 0.7494], ["O", 0.8208, 0.1742, 0.9598], ["O", 0.7831, 0.1106, 0.7645], ["Zr", 0.4703, 0.9991, 0.8171], ["O", 0.6819, 0.4697, 0.7642], ["O", 0.6837, 0.0666, 0.9022], ["O", 0.2599, 0.0615, 0.7372], ["O", 0.0106, 0.5057, 0.664], ["O", 0.9631, 0.1135, 0.9185], ["O", 0.5985, 0.432, 0.8331], ["Zr", 0.5896, 0.5892, 0.8627], ["Zr", 0.6801, 0.1693, 0.6887], ["N", 0.1589, 0.8336, 0.9571], ["O", 0.0409, 0.4981, 0.9607], ["O", 0.9872, 0.298, 0.882], ["O", 0.4241, 0.0779, 0.8558], ["O", 0.9522, 0.2642, 0.8217], ["N", 0.5971, 0.175, 0.7345], ["O", 0.0566, 0.6727, 0.785], ["O", 0.6789, 0.8236, 0.6674], ["O", 0.8456, 0.3661, 0.9194], ["O", 0.5286, 0.989, 0.6673], ["Al", 0.8536, 0.9623, 0.9395], ["O", 0.1506, 0.5091, 0.9066], ["Zr", 0.1888, 0.4096, 0.7556], ["Zr", 0.9664, 0.4819, 0.8765], ["Zr", 0.0242, 0.3396, 0.6865], ["O", 0.3121, 0.178, 0.9569], ["O", 0.1866, 0.2419, 0.8448], ["O", 0.94, 0.0197, 0.7981], ["Zr", 0.9863, 0.9281, 0.8772], ["Al", 0.3033, 0.6525, 0.7079], ["N", 0.781, 0.3415, 0.7967], ["Al", 0.8729, 0.115, 0.7299], ["N", 0.4031, 0.9294, 0.7735], ["O", 0.6911, 0.6622, 0.7211], ["O", 0.8477, 0.5091, 0.7174], ["O", 0.999, 0.3964, 0.7648]]}, "structure_after_r2scan": {"lattice_angstrom": [[9.567, 5.524, 0.0], [-9.567, 5.524, 0.0], [0.0, 0.0, 44.836]], "sites_fractional": [["Ga", 0.0005, 0.4988, 0.6229], ["Ga", 0.1652, 0.829, 0.6242], ["Ga", 0.001, 0.9988, 0.6281], ["Ga", 0.1698, 0.334, 0.6222], ["Ga", 0.3373, 0.6676, 0.6282], ["Ga", 0.3331, 0.1679, 0.6269], ["Ga", 0.5021, 0.4995, 0.6276], ["Ga", 0.672, 0.8317, 0.6253], ["Ga", 0.5025, 0.9971, 0.6253], ["Ga", 0.6661, 0.3322, 0.6258], ["Ga", 0.8343, 0.665, 0.6276], ["Ga", 0.8361, 0.1667, 0.6246], ["N", 0.1722, 0.6665, 0.6113], ["N", 0.3349, 1.0, 0.6129], ["N", 0.1666, 0.1638, 0.6113], ["N", 0.3386, 0.5042, 0.6117], ["N", 0.5031, 0.8312, 0.6118], ["N", 0.4991, 0.3312, 0.6118], ["N", 0.669, 0.664, 0.612], ["N", 0.8364, 0.9987, 0.6114], ["N", 0.6655, 0.1659, 0.6111], ["N", 0.8319, 0.4992, 0.6116], ["N", 0.9986, 0.8304, 0.6116], ["N", 0.0034, 0.3344, 0.6095], ["Ga", 0.1685, 0.6669, 0.5678], ["Ga", 0.334, 0.0008, 0.5684], ["Ga", 0.1662, 0.1652, 0.568], ["Ga", 0.3351, 0.5019, 0.5682], ["Ga", 0.5003, 0.8326, 0.5682], ["Ga", 0.4996, 0.3331, 0.5684], ["Ga", 0.6671, 0.6659, 0.5684], ["Ga", 0.8342, 0.9997, 0.5682], ["Ga", 0.6664, 0.1669, 0.5679], ["Ga", 0.8325, 0.5004, 0.568], ["Ga", 0.9988, 0.8328, 0.5683], ["Ga", 0.0002, 0.3333, 0.5669], ["N", 0.0, 0.5, 0.5536], ["N", 0.1667, 0.8333, 0.5536], ["N", 0.0, 0.0, 0.5536], ["N", 0.1667, 0.3333, 0.5536], ["N", 0.3333, 0.6667, 0.5536], ["N", 0.3333, 0.1667, 0.5536], ["N", 0.5, 0.5, 0.5536], ["N", 0.6667, 0.8333, 0.5536], ["N", 0.5, 0.0, 0.5536], ["N", 0.6667, 0.3333, 0.5536], ["N", 0.8333, 0.6667, 0.5536], ["N", 0.8333, 0.1667, 0.5536], ["Ga", 0.0, 0.5, 0.5099], ["Ga", 0.1667, 0.8333, 0.5099], ["Ga", 0.0, 0.0, 0.5099], ["Ga", 0.1667, 0.3333, 0.5099], ["Ga", 0.3333, 0.6667, 0.5099], ["Ga", 0.3333, 0.1667, 0.5099], ["Ga", 0.5, 0.5, 0.5099], ["Ga", 0.6667, 0.8333, 0.5099], ["Ga", 0.5, 0.0, 0.5099], ["Ga", 0.6667, 0.3333, 0.5099], ["Ga", 0.8333, 0.6667, 0.5099], ["Ga", 0.8333, 0.1667, 0.5099], ["N", 0.1667, 0.6667, 0.4957], ["N", 0.3333, 1.0, 0.4957], ["N", 0.1667, 0.1667, 0.4957], ["N", 0.3333, 0.5, 0.4957], ["N", 0.5, 0.8333, 0.4957], ["N", 0.5, 0.3333, 0.4957], ["N", 0.6667, 0.6667, 0.4957], ["N", 0.8333, 1.0, 0.4957], ["N", 0.6667, 0.1667, 0.4957], ["N", 0.8333, 0.5, 0.4957], ["N", 0.0, 0.8333, 0.4957], ["N", 1.0, 0.3333, 0.4957], ["Ga", 0.1667, 0.6667, 0.452], ["Ga", 0.3333, 1.0, 0.452], ["Ga", 0.1667, 0.1667, 0.452], ["Ga", 0.3333, 0.5, 0.452], ["Ga", 0.5, 0.8333, 0.452], ["Ga", 0.5, 0.3333, 0.452], ["Ga", 0.6667, 0.6667, 0.452], ["Ga", 0.8333, 1.0, 0.452], ["Ga", 0.6667, 0.1667, 0.452], ["Ga", 0.8333, 0.5, 0.452], ["Ga", 0.0, 0.8333, 0.452], ["Ga", 1.0, 0.3333, 0.452], ["N", 0.0, 0.5, 0.4377], ["N", 0.1667, 0.8333, 0.4377], ["N", 0.0, 0.0, 0.4377], ["N", 0.1667, 0.3333, 0.4377], ["N", 0.3333, 0.6667, 0.4377], ["N", 0.3333, 0.1667, 0.4377], ["N", 0.5, 0.5, 0.4377], ["N", 0.6667, 0.8333, 0.4377], ["N", 0.5, 0.0, 0.4377], ["N", 0.6667, 0.3333, 0.4377], ["N", 0.8333, 0.6667, 0.4377], ["N", 0.8333, 0.1667, 0.4377], ["Ga", 0.0, 0.5, 0.3941], ["Ga", 0.1667, 0.8333, 0.3941], ["Ga", 0.0, 0.0, 0.3941], ["Ga", 0.1667, 0.3333, 0.3941], ["Ga", 0.3333, 0.6667, 0.3941], ["Ga", 0.3333, 0.1667, 0.3941], ["Ga", 0.5, 0.5, 0.3941], ["Ga", 0.6667, 0.8333, 0.3941], ["Ga", 0.5, 0.0, 0.3941], ["Ga", 0.6667, 0.3333, 0.3941], ["Ga", 0.8333, 0.6667, 0.3941], ["Ga", 0.8333, 0.1667, 0.3941], ["N", 0.1667, 0.6667, 0.3798], ["N", 0.3333, 1.0, 0.3798], ["N", 0.1667, 0.1667, 0.3798], ["N", 0.3333, 0.5, 0.3798], ["N", 0.5, 0.8333, 0.3798], ["N", 0.5, 0.3333, 0.3798], ["N", 0.6667, 0.6667, 0.3798], ["N", 0.8333, 1.0, 0.3798], ["N", 0.6667, 0.1667, 0.3798], ["N", 0.8333, 0.5, 0.3798], ["N", 0.0, 0.8333, 0.3798], ["N", 1.0, 0.3333, 0.3798], ["H", 0.3333, 1.0, 0.3571], ["H", 0.1667, 0.1667, 0.3571], ["H", 0.3333, 0.5, 0.3571], ["H", 0.5, 0.8333, 0.3571], ["H", 0.6667, 0.6667, 0.3571], ["H", 0.6667, 0.1667, 0.3571], ["H", 0.8333, 0.5, 0.3571], ["H", 0.0, 0.8333, 0.3571], ["H", 1.0, 0.3333, 0.3571], ["Ga", 0.0034, 0.5003, 0.0008], ["Ga", 0.1623, 0.833, 0.9993], ["Ga", 0.0003, 0.9978, 0.0017], ["Ga", 0.1592, 0.3279, 0.0014], ["Ga", 0.3321, 0.6695, 0.9986], ["Ga", 0.3285, 0.1691, 0.9994], ["Ga", 0.4965, 0.5007, 0.0005], ["Ga", 0.6714, 0.841, 0.0001], ["Ga", 0.4958, 0.0026, 0.0001], ["Ga", 0.6662, 0.339, 0.999], ["Ga", 0.8332, 0.6635, 0.9995], ["Ga", 0.8325, 0.1707, 0.001], ["N", 0.1683, 0.6696, 0.0145], ["N", 0.3294, 0.0022, 0.0138], ["N", 0.1661, 0.1661, 0.0158], ["N", 0.329, 0.4997, 0.0135], ["N", 0.5019, 0.8373, 0.0134], ["N", 0.4977, 0.3348, 0.0134], ["N", 0.6665, 0.669, 0.0129], ["N", 0.8334, 0.0042, 0.0147], ["N", 0.6633, 0.1699, 0.0138], ["N", 0.8343, 0.4992, 0.0141], ["N", 0.9961, 0.8278, 0.0156], ["N", 0.9971, 0.3336, 0.0158], ["Ga", 0.1671, 0.6675, 0.0577], ["Ga", 0.3322, 0.0002, 0.0575], ["Ga", 0.167, 0.1666, 0.0585], ["Ga", 0.3324, 0.5001, 0.0575], ["Ga", 0.5001, 0.8339, 0.0575], ["Ga", 0.4995, 0.333, 0.0575], ["Ga", 0.6674, 0.6673, 0.0575], ["Ga", 0.8335, 0.0008, 0.0581], ["Ga", 0.6662, 0.1673, 0.0576], ["Ga", 0.8337, 0.4999, 0.0577], ["Ga", 0.9998, 0.8321, 0.0582], ["Ga", 0.9996, 0.3334, 0.0586], ["N", 0.0, 0.5, 0.0722], ["N", 0.1667, 0.8333, 0.0722], ["N", 0.0, 0.0, 0.0722], ["N", 0.1667, 0.3333, 0.0722], ["N", 0.3333, 0.6667, 0.0722], ["N", 0.3333, 0.1667, 0.0722], ["N", 0.5, 0.5, 0.0722], ["N", 0.6667, 0.8333, 0.0722], ["N", 0.5, 0.0, 0.0722], ["N", 0.6667, 0.3333, 0.0722], ["N", 0.8333, 0.6667, 0.0722], ["N", 0.8333, 0.1667, 0.0722], ["Ga", 0.0, 0.5, 0.1159], ["Ga", 0.1667, 0.8333, 0.1159], ["Ga", 0.0, 0.0, 0.1159], ["Ga", 0.1667, 0.3333, 0.1159], ["Ga", 0.3333, 0.6667, 0.1159], ["Ga", 0.3333, 0.1667, 0.1159], ["Ga", 0.5, 0.5, 0.1159], ["Ga", 0.6667, 0.8333, 0.1159], ["Ga", 0.5, 0.0, 0.1159], ["Ga", 0.6667, 0.3333, 0.1159], ["Ga", 0.8333, 0.6667, 0.1159], ["Ga", 0.8333, 0.1667, 0.1159], ["N", 0.1667, 0.6667, 0.1301], ["N", 0.3333, 1.0, 0.1301], ["N", 0.1667, 0.1667, 0.1301], ["N", 0.3333, 0.5, 0.1301], ["N", 0.5, 0.8333, 0.1301], ["N", 0.5, 0.3333, 0.1301], ["N", 0.6667, 0.6667, 0.1301], ["N", 0.8333, 1.0, 0.1301], ["N", 0.6667, 0.1667, 0.1301], ["N", 0.8333, 0.5, 0.1301], ["N", 0.0, 0.8333, 0.1301], ["N", 1.0, 0.3333, 0.1301], ["Ga", 0.1667, 0.6667, 0.1738], ["Ga", 0.3333, 1.0, 0.1738], ["Ga", 0.1667, 0.1667, 0.1738], ["Ga", 0.3333, 0.5, 0.1738], ["Ga", 0.5, 0.8333, 0.1738], ["Ga", 0.5, 0.3333, 0.1738], ["Ga", 0.6667, 0.6667, 0.1738], ["Ga", 0.8333, 1.0, 0.1738], ["Ga", 0.6667, 0.1667, 0.1738], ["Ga", 0.8333, 0.5, 0.1738], ["Ga", 0.0, 0.8333, 0.1738], ["Ga", 1.0, 0.3333, 0.1738], ["N", 0.0, 0.5, 0.1881], ["N", 0.1667, 0.8333, 0.1881], ["N", 0.0, 0.0, 0.1881], ["N", 0.1667, 0.3333, 0.1881], ["N", 0.3333, 0.6667, 0.1881], ["N", 0.3333, 0.1667, 0.1881], ["N", 0.5, 0.5, 0.1881], ["N", 0.6667, 0.8333, 0.1881], ["N", 0.5, 0.0, 0.1881], ["N", 0.6667, 0.3333, 0.1881], ["N", 0.8333, 0.6667, 0.1881], ["N", 0.8333, 0.1667, 0.1881], ["Ga", 0.0, 0.5, 0.2317], ["Ga", 0.1667, 0.8333, 0.2317], ["Ga", 0.0, 0.0, 0.2317], ["Ga", 0.1667, 0.3333, 0.2317], ["Ga", 0.3333, 0.6667, 0.2317], ["Ga", 0.3333, 0.1667, 0.2317], ["Ga", 0.5, 0.5, 0.2317], ["Ga", 0.6667, 0.8333, 0.2317], ["Ga", 0.5, 0.0, 0.2317], ["Ga", 0.6667, 0.3333, 0.2317], ["Ga", 0.8333, 0.6667, 0.2317], ["Ga", 0.8333, 0.1667, 0.2317], ["N", 0.1667, 0.6667, 0.246], ["N", 0.3333, 1.0, 0.246], ["N", 0.1667, 0.1667, 0.246], ["N", 0.3333, 0.5, 0.246], ["N", 0.5, 0.8333, 0.246], ["N", 0.5, 0.3333, 0.246], ["N", 0.6667, 0.6667, 0.246], ["N", 0.8333, 1.0, 0.246], ["N", 0.6667, 0.1667, 0.246], ["N", 0.8333, 0.5, 0.246], ["N", 0.0, 0.8333, 0.246], ["N", 1.0, 0.3333, 0.246], ["H", 0.3333, 1.0, 0.2687], ["H", 0.1667, 0.1667, 0.2687], ["H", 0.3333, 0.5, 0.2687], ["H", 0.5, 0.8333, 0.2687], ["H", 0.6667, 0.6667, 0.2687], ["H", 0.6667, 0.1667, 0.2687], ["H", 0.8333, 0.5, 0.2687], ["H", 0.0, 0.8333, 0.2687], ["H", 1.0, 0.3333, 0.2687], ["O", 0.4512, 0.5713, 0.9012], ["Zr", 0.229, 0.3963, 0.8739], ["N", 0.6499, 0.4707, 0.9011], ["Zr", 0.5735, 0.9406, 0.7515], ["N", 0.3369, 0.8091, 0.8362], ["O", 0.1143, 0.5238, 0.7134], ["N", 0.4443, 0.2268, 0.7901], ["O", 0.3699, 0.6986, 0.6698], ["O", 0.495, 0.5138, 0.9584], ["O", 0.2199, 0.7689, 0.7193], ["Zr", 0.84, 0.8376, 0.6966], ["O", 0.6142, 0.813, 0.7783], ["N", 0.3794, 0.5192, 0.8413], ["N", 0.1651, 0.2498, 0.7857], ["O", 0.8733, 0.835, 0.9134], ["O", 0.1539, 0.8185, 0.6655], ["Zr", 0.7448, 0.866, 0.8179], ["O", 0.8289, 0.6549, 0.6703], ["O", 0.1801, 0.3444, 0.6636], ["O", 0.3094, 0.163, 0.6691], ["Zr", 0.451, 0.3652, 0.9227], ["Al", 0.3003, 0.6283, 0.8284], ["Zr", 0.0006, 0.3153, 0.9304], ["O", 0.4874, 0.0326, 0.959], ["Zr", 0.1679, 0.6643, 0.9338], ["O", 0.4111, 0.3432, 0.8764], ["Zr", 0.5045, 0.6815, 0.9381], ["Al", 0.279, 0.8934, 0.8637], ["Zr", 0.3103, 0.0027, 0.9318], ["Al", 0.7933, 0.5059, 0.9298], ["Zr", 0.1694, 0.9785, 0.6897], ["N", 0.7755, 0.7101, 0.7979], ["Zr", 0.0755, 0.0663, 0.7606], ["O", 0.972, 0.6252, 0.9098], ["Al", 0.0351, 0.1695, 0.8197], ["O", 0.6185, 0.7711, 0.853], ["Al", 0.4425, 0.1954, 0.7478], ["O", 0.7573, 0.3096, 0.8631], ["O", 0.1037, 0.9217, 0.7854], ["O", 0.4636, 0.3343, 0.7214], ["O", 0.2305, 0.3028, 0.9148], ["O", 0.8583, 0.7851, 0.8512], ["Zr", 0.6525, 0.4811, 0.697], ["Zr", 0.9677, 0.7572, 0.8157], ["O", 0.1222, 0.8921, 0.8536], ["O", 0.9031, 0.0401, 0.8532], ["O", 0.6955, 0.995, 0.7107], ["O", 0.2814, 0.8498, 0.9022], ["Al", 0.5452, 0.849, 0.6844], ["N", 0.5027, 0.4791, 0.6692], ["O", 0.1547, 0.0215, 0.9116], ["O", 0.9412, 0.5775, 0.8385], ["N", 0.0738, 0.2308, 0.7262], ["O", 0.6662, 0.3597, 0.9574], ["Zr", 0.6286, 0.6295, 0.7648], ["Al", 0.9846, 0.8156, 0.9424], ["O", 0.659, 0.3268, 0.6679], ["Zr", 0.0237, 0.6441, 0.6965], ["O", 0.1322, 0.5123, 0.8481], ["O", 0.4865, 0.1876, 0.9124], ["O", 0.8536, 0.2636, 0.7171], ["Al", 0.6271, 0.3707, 0.7975], ["Zr", 0.3333, 0.3559, 0.6926], ["Zr", 0.7894, 0.1359, 0.8646], ["O", 0.8482, 0.651, 0.9578], ["O", 0.2203, 0.5549, 0.7929], ["Zr", 0.3523, 0.34, 0.8093], ["O", 0.684, 0.8532, 0.9562], ["Zr", 0.0117, 0.4855, 0.8054], ["N", 0.9971, 0.975, 0.9612], ["Al", 0.1308, 0.1436, 0.9389], ["Al", 0.7877, 0.1833, 0.7994], ["O", 0.0112, 0.8169, 0.716], ["Zr", 0.6594, 0.1793, 0.9349], ["Zr", 0.5609, 0.287, 0.8686], ["O", 0.4672, 0.7875, 0.7206], ["O", 0.4336, 0.4895, 0.7787], ["Zr", 0.2024, 0.844, 0.7593], ["N", 0.0031, 0.9761, 0.67], ["N", 0.8476, 0.1935, 0.665], ["O", 0.108, 0.2729, 0.9628], ["O", 0.8929, 0.9626, 0.735], ["N", 0.3461, 0.6865, 0.9562], ["O", 0.326, 0.5056, 0.7206], ["N", 0.6671, 0.0409, 0.8242], ["Zr", 0.7861, 0.3527, 0.7491], ["O", 0.817, 0.1789, 0.9596], ["O", 0.7793, 0.1091, 0.7643], ["Zr", 0.4628, 0.9957, 0.8166], ["O", 0.6733, 0.4652, 0.763], ["O", 0.6758, 0.0685, 0.9017], ["O", 0.2539, 0.0574, 0.7368], ["O", 0.0089, 0.506, 0.6636], ["O", 0.9566, 0.1085, 0.918], ["O", 0.5878, 0.4262, 0.8328], ["Zr", 0.5716, 0.5803, 0.8625], ["Zr", 0.6745, 0.1675, 0.689], ["N", 0.1553, 0.8308, 0.9567], ["O", 0.0369, 0.4955, 0.9604], ["O", 0.9798, 0.2962, 0.8819], ["O", 0.4204, 0.0769, 0.8557], ["O", 0.9428, 0.2617, 0.8211], ["N", 0.5934, 0.1785, 0.7334], ["O", 0.0504, 0.6697, 0.7844], ["O", 0.6757, 0.8229, 0.6672], ["O", 0.8396, 0.366, 0.9188], ["O", 0.5267, 0.988, 0.667], ["Al", 0.8515, 0.9542, 0.9383], ["O", 0.1434, 0.5074, 0.9061], ["Zr", 0.1795, 0.4084, 0.7553], ["Zr", 0.9594, 0.4816, 0.8764], ["Zr", 0.019, 0.3386, 0.6866], ["O", 0.3087, 0.1781, 0.9569], ["O", 0.1745, 0.2332, 0.8453], ["O", 0.9371, 0.0154, 0.7984], ["Zr", 0.9917, 0.9429, 0.8765], ["Al", 0.2994, 0.6514, 0.7079], ["N", 0.7729, 0.3394, 0.7962], ["Al", 0.8689, 0.1134, 0.7299], ["N", 0.4027, 0.9296, 0.7727], ["O", 0.685, 0.6594, 0.7207], ["O", 0.8425, 0.5056, 0.7165], ["O", 0.9912, 0.3943, 0.7645]]}, "definitions": "The barrier for holes is the channel's valence edge less the insulator's, and that for electrons is the insulator's conduction edge less the channel's. By our own rule, the glass's valence edge passes over one filled level for every 20 anions, which in oxides usually puts it 0.2 to 0.7 eV under the highest, and with nitrogen can put it further. Its conduction edge passes over up to as many empty levels that are spread over fewer than ten atoms.", "run_times": ["r²SCAN and HSE06 on the channel's crystal (4 atoms): 11 s on 16 vCPUs (Intel Xeon).", "melt, quench and vibrations of the glass with PET-MAD, 6 runs (107 atoms): 2,417 to 2,640 s each on 4 vCPUs (AMD EPYC).", "r²SCAN relaxation of the glass in the DFT code, 6 runs (107 atoms): 113 to 660 s each on 16 vCPUs (AMD EPYC, Intel Xeon).", "levels of the glass in the DFT code, once with HSE06 and twice with dielectric-dependent PBE0, 6 runs (107 atoms): 195 to 396 s each on 16 vCPUs (AMD EPYC).", "melt and quench of the insulator on the channel with PET-MAD, 10 runs (291 atoms): 698 to 1,657 s each on 16 vCPUs (AMD EPYC, Intel Xeon).", "r²SCAN relaxation of the stack in the DFT code, 10 runs (381 atoms): 311 to 2,048 s each on 16 vCPUs (AMD EPYC, Intel Xeon)."]}